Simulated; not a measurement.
{"material": "amorphous Ti₅₁Nb₃₅Ta₁₄ oxide", "family": "optical oxide films and glasses", "design": {"base": "Ti", "second": "Ta", "second_percent": 14, "third": "Nb", "third_percent": 35, "fourth": null, "fourth_percent": 0}, "nominal_atomic_percent": {"Nb": 10.79, "O": 69.18, "Ta": 4.31, "Ti": 15.72}, "method": "The learned potential PET-MAD-S 1.6 cooled 6 melts of about 102 atoms (starting temperature 3300 to 3700 K) at 72 to 81 K/ps, with its pressure corrected to DFT's, to 45% of their starting temperature, and then to 300 K in a few ps. r²SCAN+rVV10 then relaxed each glass's atoms and volume at 0 K. Springs kept the hot anions from pairing. So fast a quench leaves more disorder than a real glass has, and the composition may really crystallise or unmix. VASP then calculated the cells in r²SCAN+rVV10 at one k-point, without spin. A learned potential proposes how the ions follow a strain or a field, and directions in which it slides are pinned. That can leave one cell's modulus a fifth too high. The moduli are Voigt's averages, an upper bound. Neighbours are counted within 1.32 times the cation's usual distance to its three nearest anions, and their means are over the cations. The mean bond length averages each kind of bond's median. The formation energy is from the elements' crystals and molecules, with no correction. The electrons' responses are plain r²SCAN's. The spectrum is of independent electrons on a finer mesh, with the empty bands raised by HSE06's shift. Tauc's line is fitted where α is 30,000 to 200,000 per cm, and no gap is given where it ends well below the cells' lowest transitions. The index is at 633 nm, from ε∞ in a finite field, with that spectrum's dispersion.", "check_against_measurements": {"summary": "Against measurements on dense films and bulk glasses of oxides and oxynitrides, this method's mean error, and its root-mean-square error in a change, were: density 1% low and 5% (45 cases); Young's modulus 18% low and 21% (29 cases); index 1% high and 3% (34 cases); dielectric constant κ 3% low and 37% (76 cases); Tauc gap 13% low and 23% (31 cases, and 1 with no value). Over amorphous materials of all sorts, they were 1% high and 2% for 50 bond lengths, and 1% high and 13% for 53 coordination numbers. No formation energy or thermal conductivity was compared.", "properties": {"density": {"bar": "met", "least_change_taken_as_resolved": "12%"}, "Young's modulus": {"bar": "missed, with an error in a change of 21% (23% among films), against a bar of 11% and 64% for predicting no change", "least_change_taken_as_resolved": "26%"}, "refractive index": {"bar": "missed, with an error in a change of 4.1% among films, against a bar of 3.5% and 19% for predicting no change", "least_change_taken_as_resolved": "7%"}, "dielectric constant κ": {"bar": "missed, with an error in a change of 37% (45% among films), against a bar of 15% and 90% for predicting no change", "least_change_taken_as_resolved": "57%"}, "Tauc gap": {"bar": "missed, with an error in a change of 23%, against a bar of 9% and 39% for predicting no change", "least_change_taken_as_resolved": "26%"}, "mean bond length": {"bar": "missed, with an error in a change of 2.7% among films, against a bar of 2% and 22% for predicting no change", "least_change_taken_as_resolved": "4%"}, "mean coordination number": {"bar": "missed, with an error in a change of 13% (15% among films), against a bar of 10% and 69% for predicting no change", "least_change_taken_as_resolved": "17%"}}}, "density_g_per_cm3": {"mean": 4.762, "standard_error": 0.047, "cells": 6}, "youngs_modulus_gpa": {"mean": 99.735, "standard_error": 4.324, "cells": 5}, "refractive_index": {"mean": 2.29, "standard_error": 0.014, "cells": 4}, "static_dielectric_constant": {"mean": 25.072, "standard_error": 0.493, "cells": 4}, "tauc_gap_ev": {"mean": 4.175, "standard_error": 0.025, "cells": 4}, "mean_coordination": {"mean": 5.612, "standard_error": 0.032, "cells": 6}, "mean_bond_length_angstrom": {"mean": 1.948, "standard_error": 0.003, "cells": 6}, "formation_energy_ev_per_atom": {"mean": -3.082, "standard_error": 0.005, "cells": 6}, "neighbours": {"Nb": {"O": {"number": 5.818, "median_distance_angstrom": 1.971}}, "O": {"Nb": {"number": 0.91, "median_distance_angstrom": 1.971}, "Ta": {"number": 0.355, "median_distance_angstrom": 1.973}, "Ti": {"number": 1.235, "median_distance_angstrom": 1.924}}, "Ta": {"O": {"number": 5.769, "median_distance_angstrom": 1.973}}, "Ti": {"O": {"number": 5.427, "median_distance_angstrom": 1.924}}}, "spectrum": {"note": "Near and below the gap it includes the defect states that so fast a quench leaves.", "photon_energy_ev": [3.2, 3.7, 4.2, 4.7, 5.2, 5.7, 6.2, 6.7, 7.2], "epsilon_2": [0.0, 0.001, 0.082, 1.37, 4.47, 6.426, 6.702, 6.331, 5.915]}, "notes_on_the_results": {"remarks": ["Cell 5 gave no elastic constants. They came out unstable, which this method's noise can cause.", "HSE06's highest filled and lowest empty levels at Γ, which may be a defect's, lie 4.06, 4.23, 4.29, 3.81 eV apart in the cells. It puts the six levels on each side of the gap 1.13 eV further apart, on average, than r²SCAN does.", "Tauc's line is fitted to the cells' mean r²SCAN spectrum of independent electrons, raised by that much, where α is 30,000 to 200,000 cm⁻¹. α first reaches 10,000 cm⁻¹ at 4.30 eV and 100,000 cm⁻¹ at 4.70 eV.", "The cells' own indices are 2.290, 2.295, 2.254, 2.322, and those cells' mean density is 4.764 g/cm³."]}, "run_times": ["melt and quench on the learned potential PET-MAD-S 1.6, 6 runs (97 to 104 atoms): 7,587 to 10,010 s each on 4 vCPUs (AMD EPYC).", "r²SCAN+rVV10 relaxation in VASP, 6 runs (97 to 104 atoms): 351 to 4,065 s each on 16 vCPUs (AMD EPYC, Intel Xeon).", "r²SCAN response to a field in VASP, 4 runs (97 to 104 atoms): 2,014 to 4,780 s each on 16 vCPUs (AMD EPYC, Intel Xeon).", "r²SCAN+rVV10 force constants in VASP, 4 runs (97 to 104 atoms): 649 to 964 s each on 16 vCPUs (AMD EPYC, Intel Xeon).", "r²SCAN+rVV10 elastic constants in VASP, 5 runs (97 to 104 atoms): 1,034 to 1,301 s each on 16 vCPUs (AMD EPYC, Intel Xeon).", "HSE06 levels in VASP, 4 runs (97 to 104 atoms): 209 to 343 s each on 16 vCPUs (AMD EPYC, Intel Xeon).", "r²SCAN optical spectrum in VASP, 4 runs (97 to 104 atoms): 534 to 812 s each on 16 vCPUs (AMD EPYC, Intel Xeon).", "r²SCAN+rVV10 elastic constants in VASP, with no result: 1,729 s on 16 vCPUs (AMD EPYC)."]}